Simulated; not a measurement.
{"formula": "CaGe(BO3)2", "space_group": "C2/c", "property": "relaxed structure and formation energy", "method": {"name": "r²SCAN", "program": "dft", "known_error": "On oxides and halides in our tests, it missed measured formation enthalpies by 0.07 eV per atom and volumes by 1% on average. Its competing phases and elements may have used any of our builds. Put on one zero, their energies agreed within 0.13 meV per atom in nine of ten, but about one magnetic run in fifty ended in another state."}, "notes": ["A learned potential took the relaxation's first steps, and DFT finished it. No distortion of lower symmetry was looked for, except any that an order of spins or orbitals brings, so the crystal may be unstable against one.", "The hull is built from a list of measured and predicted phases of these elements, in the same method. Most of those were relaxed by a learned potential and then loosely by DFT, which in a few left the potential's cell as it was.", "A label such as O1 counts that element's sites, in the structure's order.", "Our list of phases has no other structure of this formula, so none was compared.", "The gap in r²SCAN is typically 20 to 30% too narrow, by our tests."], "values": {"formation_energy_eV_per_atom": -2.551, "energy_above_hull_meV_per_atom": 54, "cohesive_energy_eV_per_atom": 6.09, "band_gap_eV": 5.27, "gap_is_direct": false, "least_direct_gap_eV": 5.42, "density_g_per_cm3": 3.76, "volume_Å3_per_atom": 10.16, "magnetic_order": "none", "dimensions_of_bonding": 3, "is_polar": false, "nearest_neighbours_Å": {"B–O": 1.36, "Ge–O": 1.86, "Ca–O": 2.28}, "neighbours": {"Ca": "8 O at 2.28 to 2.57 Å", "Ge": "6 O (2 at 1.86, 2 at 1.87 and 2 at 1.95 Å) [GeO₆ octahedron, angles 79 to 103°]", "B": "3 O (1 at 1.36, 1 at 1.37 and 1 at 1.38 Å)", "O1": "1 B at 1.37 Å, 1 Ge at 1.86 Å (B–O–Ge 128°) and 1 Ca at 2.28 Å", "O2": "1 B at 1.38 Å, 1 Ge at 1.95 Å (B–O–Ge 128°) and 2 Ca at 2.51 and 2.53 Å", "O3": "1 B at 1.36 Å, 1 Ge at 1.87 Å (B–O–Ge 139°) and 1 Ca at 2.57 Å"}, "shortest_distances_of_other_pairs_Å": {"Ca–Ge": 3.47, "Ca–Ca": 3.53}, "lowest_mixture_of_other_formulas": [{"formula": "Ca2B6O11", "space_group": "P2_1/c", "share_of_atoms": 0.554, "formation_energy_eV_per_atom": -2.857, "structure_is_from": "the Materials Project"}, {"formula": "Ca10Ge16B6O51", "space_group": "Pba2", "share_of_atoms": 0.346, "formation_energy_eV_per_atom": -2.43, "structure_is_from": "the Materials Project"}, {"formula": "GeO2", "space_group": "P4_2/mnm", "share_of_atoms": 0.1, "formation_energy_eV_per_atom": -1.818, "structure_is_from": "the Materials Project"}], "energy_above_that_mixture_meV_per_atom": 54}, "structure": {"cell": {"a": 7.962, "b": 8.866, "c": 5.937, "beta": 104.16}, "sites": [["Ca", "4e", 0, 0.1079, 0.25], ["Ge", "4e", 0, 0.6887, 0.25], ["B", "8f", 0.2056, 0.407, 0.2016], ["O", "8f", 0.0924, 0.3073, 0.0689], ["O", "8f", 0.1325, 0.1416, 0.6767], ["O", "8f", 0.1787, 0.4426, 0.7253]], "relaxed_in": "r²SCAN", "before_relaxation": {"source": "a calculated one from the Alexandria database", "space_group": "C2/c", "cell": {"a": 8.077, "b": 8.955, "c": 6.029, "beta": 104.71}, "sites": [["Ca", "4e", 0, 0.1095, 0.25], ["Ge", "4e", 0, 0.6879, 0.25], ["B", "8f", 0.2064, 0.4075, 0.2016], ["O", "8f", 0.0924, 0.3082, 0.07], ["O", "8f", 0.1317, 0.1408, 0.677], ["O", "8f", 0.1805, 0.4428, 0.728]]}}, "notes_on_the_results": {"notes": ["Through its 8 O, Ca shares edges with 2 Ca, 3 Ge and 2 B, and corners with 2 Ge and 4 B. Through its 6 O, Ge shares edges with 3 Ca, and corners with 2 Ca and 6 B. Through its 3 O, B shares an edge with 1 Ca, and corners with 2 Ca and 3 Ge.", "The formation energy is relative to fcc Ca, diamond Ge, α-rhombohedral B and O₂ molecules.", "No moments survive from a start with parallel spins.", "The band gap is indirect, from a point near k = (0.68, 0, −0.4) to Γ. The least direct gap lies at Γ. Here k is in the reciprocal axes of the conventional cell."]}, "run_times": {"relaxation_and_ground_state": ["The learned potential PET-MAD, first guess at the structure, which DFT may not use (20 atoms): 17 s on 4 vCPUs (AMD EPYC).", "r²SCAN single point (20 atoms, 48 k-points, spin-polarised): 20 s on 4 vCPUs (AMD EPYC).", "r²SCAN single point (20 atoms, 200 k-points): 8 s on 16 vCPUs (AMD EPYC).", "r²SCAN relaxation (20 atoms, 48 k-points, 6 steps): 11 s on 16 vCPUs (AMD EPYC).", "r²SCAN single point with band energies, 2 runs (20 atoms, 50 k-points): 6 s (bands at 41 k-points) and 9 s (bands at 113 k-points) on 16 vCPUs (AMD EPYC).", "Together these used 12 vCPU-minutes."]}}